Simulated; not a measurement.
{"formula": "BaCrN2", "space_group": "Cmce", "property": "magnetic moments under pressure", "method": {"name": "r²SCAN, from cells of slightly less and more volume with the shape and atoms relaxed, at 0 K", "program": "dft", "known_error": "In our tests of r²SCAN on three strongly magnetic metals, the net moment's fall with pressure was within 12% of the measured one in two of them, but three times too small in YFe₂, and in 29 crystals whose d ln m/d ln V was 1 or more, another meta-GGA found no magnetic order in half, and typically differed by a factor of two in the rest."}, "notes": ["The remaining notes are on the crystal's structure and ground state.", "r²SCAN can give a metal moments that are too large, or that the real one lacks, and can choose the wrong order."], "caution": "The crystal's structure or ground state is in some doubt; see the notes after the results.", "values": {"log_moment_slope_with_log_volume": 0.99, "hydrostatic_bulk_modulus_GPa": 87.3}, "structure": {"cell": {"a": 5.81, "b": 11.467, "c": 7.795}, "sites": [["Ba", "8f", 0, 0.1619, 0.067], ["Cr", "8f", 0, 0.0525, 0.6374], ["N", "8e", 0.25, 0.4007, 0.25], ["N", "8f", 0, 0.107, 0.4127]], "relaxed_in": "r²SCAN", "starting_structure": "a calculated one from the Materials Project"}, "ground_state": {"method": "r²SCAN", "program": "dft", "energy_above_hull_meV_per_atom": 29, "magnetic_order": "antiferromagnetic"}, "notes_on_the_results": {"notes": ["With 2% less and more volume (steps of 0.02 in ln V), and the shape and atoms relaxed, in the same magnetic order, the pressure changes by +1.83 and −1.66 GPa, which is a bulk modulus of 87.3 GPa. Each 1% of volume changes a by 0.26%, b by 0.50% and c by 0.24%.", "The integral of the spin density's size, which is 0.40 μB per atom, changes by −2.00% when squeezed and by +1.97% when stretched, so d ln m/d ln V is 0.99.", "The remaining notes are on the crystal's structure and ground state.", "The ground state's bands, in r²SCAN, touch or overlap only slightly, and that functional can close a real gap."]}, "run_times": {"this_property": ["r²SCAN relaxation in a fixed cell, 6 runs (32 atoms, 180 k-points, spin-polarised): from 51 s (2 steps) to 92 s (5 steps) on 16 vCPUs (AMD EPYC), summing to 7.6 min."]}}